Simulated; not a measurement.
{"formula": "Sc6PdSb2", "space_group": "P-62m", "property": "a calculation that gave no result", "of": {"calculation": "magnetocrystalline anisotropy", "settings": {"functional": "r2SCAN", "self-consistent": false}}, "method": {"name": "magnetocrystalline anisotropy, for the crystal as relaxed in r²SCAN", "program": "dft"}, "notes": ["The remaining notes are on the crystal's structure and ground state.", "r²SCAN can give a metal moments that are too large, or that the real one lacks, and can choose the wrong order."], "structure": {"cell": {"a": 7.748, "c": 3.915}, "sites": [["Sc", "3f", 0.4023, 0, 0], ["Sc", "3g", 0.7564, 0, 0.5], ["Pd", "1a", 0, 0, 0], ["Sb", "2d", "1/3", "2/3", 0.5]], "relaxed_in": "r²SCAN", "starting_structure": "a calculated one from the Alexandria database"}, "ground_state": {"method": "r²SCAN", "program": "dft", "energy_above_hull_meV_per_atom": 28, "magnetic_order": "ferromagnetic"}, "notes_on_the_results": {"notes": ["The anisotropy is not settled, since the spins' response to spin–orbit coupling could not be solved."]}, "run_times": {"this_calculation": ["r²SCAN single point with force-theorem magnetic anisotropy, stopped by an error (9 atoms, 250 k-points, spin-polarised): 50 s on 16 vCPUs (AMD EPYC)."]}}